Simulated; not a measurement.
{"formula": "TlAgFe2Cl8", "space_group": "R-3", "property": "magnetic ground state among collinear orders", "method": {"name": "r²SCAN+U+rVV10 (U = 2.5 eV on Fe)", "program": "dft", "known_error": "On oxides and halides with a U in our tests, it told rightly whether a magnet has a net moment or is an antiferromagnet in 158 of 184, missed measured ordered moments by 0.3 μB on average, and gave an order to 10 of 11 that really have none. Its competing phases and elements may have used any of our builds. Put on one zero, their energies agreed within 0.13 meV per atom in nine of ten, but about one magnetic run in fifty ended in another state."}, "notes": ["The moments are spins alone, and a site's is that within a sphere whose radius is about 0.4 of its atom's shortest bond.", "A label such as Cl1 counts that element's sites, in the structure's order.", "The values with spin–orbit coupling rest on a further run, with no atom moved and the spins started along c. All the others leave it out.", "In our tests on five chlorides and bromides, the gap in r²SCAN with a U was up to 1.5 eV too narrow."], "caution": "Some of these results are doubtful; see the notes after them.", "values": {"magnetic_order": "antiferromagnetic", "kind_of_order_is_decided_in_this_method": true, "net_moment_μB_per_formula_unit": 0.0, "site_moments_μB": {"Fe": [3.87, -3.87], "Cl1": [0.15, -0.15], "Cl2": [0.14, -0.14]}, "with_spin_orbit": {"sizes_of_spin_moments_μB": {"Fe": 3.87, "Cl": 0.14}}, "without_it_on_the_same_k_points": {"sizes_of_spin_moments_μB": {"Fe": 3.87, "Cl": 0.14}}, "list_of_orders": [{"order": "the ground state's order (spins opposed in 2/3 of the Fe–Fe pairs at 5.72 Å and 1/3 at 5.76 Å)", "energy_meV_per_magnetic_atom": -4.5}, {"order": "spins opposed in 1/3 of the Fe–Fe pairs at 5.72 Å and 1/3 at 5.76 Å", "energy_meV_per_magnetic_atom": -4.5}, {"order": "spins opposed in 2/3 of the Fe–Fe pairs at 5.72 Å and 2/3 at 5.76 Å", "energy_meV_per_magnetic_atom": -3.8}, {"order": "spins opposed in 1/3 of the Fe–Fe pairs at 5.72 Å and 2/3 at 5.76 Å", "energy_meV_per_magnetic_atom": -3.8}, {"order": "spins opposed in all of the Fe–Fe pairs at 5.72 Å and all at 5.76 Å", "energy_meV_per_magnetic_atom": -2.1}, {"order": "parallel spins", "energy_meV_per_magnetic_atom": 0}]}, "structure": {"cell": {"a": 6.314, "c": 26.577}, "sites": [["Tl", "3a", 0, 0, 0], ["Ag", "3b", 0, 0, 0.5], ["Fe", "6c", 0, 0, 0.2505], ["Cl", "6c", 0, 0, 0.3334], ["Cl", "18f", -0.0106, 0.343, 0.4409]], "relaxed_in": "r²SCAN+U+rVV10 (U = 2.5 eV on Fe)", "starting_structure": "a calculated one from the Alexandria database"}, "ground_state": {"method": "r²SCAN+U+rVV10", "program": "dft", "energy_above_hull_meV_per_atom": 8}, "notes_on_the_results": {"notes": ["By their coarse meshes of k-points, the list's energies can be several meV off.", "Spins are opposed in 2/3 of the Fe–Fe pairs at 5.71 Å and in 1/3 at 5.76 Å. The spins form (101) layers 2.7 Å apart, two up and two down.", "This is the lowest state found from nine collinear starts. The list's distances and energies, per Fe, are from rougher runs with fewer k-points, on the structure relaxed from parallel spins. With the two compared states relaxed and with the full k-points, this state lies 4.5 meV per Fe below parallel spins. The list leaves out further states, from −1.6 up."]}}